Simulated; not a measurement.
{"property": "XPS core-level shifts at a defect", "host": "monoclinic HfO₂", "formula": "HfO2", "space_group": "P2_1/c", "defect": "C on a site of O next to C on a site of O", "symbol": "C_O–C_O(0)", "charge": 0, "series": ["Core-level shifts of C in monoclinic HfO₂", "Core-level shifts of the host's atoms around a guest on a site of O next to C on a site of O in monoclinic HfO₂"], "method": "Every value is calculated by DFT, and not measured, in the plane-wave PAW program VASP 6.6.1. The cell has 144 sites, on a lattice from r²SCAN in our DFT code, with one mean-value k-point, a cutoff of 410 eV and the PAW files C, Hf_sv_GW and O. The start is the lowest state of this charge in an earlier search of many sites, shapes and spins, in r²SCAN and HSE06. Its relaxation is in the meta-GGA r²SCAN, as a closed shell. That state's bonds, charges and core levels are used to choose at most three atoms, within 5.5 Å of the defect. On that structure, r²SCAN, the screened hybrid HSE06 and the GGA PBEsol give each one's binding energy as the difference of two total energies (ΔSCF), without and with a whole core hole. Its electron leaves the cell, the valence electrons relax, and the atoms and the other core electrons are held. The hole has no spin, and there is no spin–orbit coupling. Such an energy holds a constant of the PAW file, so only its shift is given, from a reference in the same supercell. Our own code aligns each cell with the perfect one by its far atoms' core levels, and takes out the potential of a charged defect's images, as Kumagai and Oba's point charges (Phys. Rev. B 89, 195205) in the crystal's calculated static permittivity. Bader charges are from critic2, with the smooth valence density summed in the whole density's basins, so they can differ from all-electron ones. The warm-ups start from neutral atoms' density, which in a charged cell draws a harmless warning from VASP's mixer (BRMIX).", "definitions": "A positive shift is to a higher binding energy. It's that between two peaks of one sample, with one Fermi level, in the limit of few defects. A defect that moves the Fermi level also moves all the peaks together, which isn't counted. A charged defect's own potential is counted, with no screening by free carriers or by a nearby defect of the other sign. The initial-state part is from the Kohn–Sham core level in the ground state, and the screening part is the rest, which is negative where the electrons screen the hole better than at the reference. The final state is the one that an SCF with a closed shell reached, and there are no satellites, widths or intensities. Few atoms lie beside a dilute defect, so a shift doesn't show that its peak could be seen. A small v is a vacancy.", "lab_check": "This method missed its lab check, whose mark was a mean miss of 25%. On 36 shifts of a host's atom with one or two known bonds changed, r²SCAN's mean miss was 0.63 eV, or 56% of the measured shifts' mean size (59% in HSE06 and 52% in PBEsol). Of the 34 that were measured at 0.3 eV or more, it gave 33 the right sign and 1 almost no shift, but it gave the smaller shift of Si–H in silicon the wrong sign. All are lines of O, C, Si, Ge or As, so no metal's line was checked, and none was measured at a lone defect in a bulk crystal. They are of the same bond at a surface, at an interface or in a film, where its strain, screening and charge differ. Our shift was too large in 13 of the 14 where our defect was charged (mostly O–H), and too small in 15 of the 22 where it was neutral. On 6 shifts between two forms of a guest, mostly in heavily doped or implanted samples, r²SCAN's mean miss was 2.55 eV (89%), with every sign right. Most of that miss is from two shifts in SiO₂ between forms of opposite charge, which it made about 2.5 times too large.", "known_error": "In our tests in r²SCAN, a cell about twice as large moved 35 shifts at 16 charged defects by a mean 0.02 eV (1.5% of their mean size) and at most 0.08, and 12 shifts at 6 neutral ones by a mean 0.04 eV (6%) and at most 0.15, at a deep defect in silicon. A cutoff of 600 eV with harder PAW files for the light elements moved 20 shifts by a mean 0.01 eV (0.7%). Like atoms' core levels in the perfect cells differ by up to 0.04 eV, and mostly by under 0.01, so a shift of under 0.1 eV means little. Searching 61 defects again, with three times the random moves, found a lower state at 7 of their 183 stable charges (4%).", "notes": ["In our tests on a few gas molecules, this PAW file for Hf, with its frozen core, made Hf 4f shifts from the HfO₂ molecule's line about 0.3 eV (19%) larger than all-electron ΔSCF's in PySCF."], "lines": [{"line": "C 1s", "atom": "C1", "which": "the defect's own C", "neighbours_in_r²SCAN": "1 C at 1.39 Å and 4 Hf at 2.14 to 2.49 Å", "Bader_charge_in_r²SCAN_e": -1.16, "against": "the line of C_i(+4) in the same crystal", "shift_eV": {"r²SCAN": -9.36, "HSE06": -9.46, "PBEsol": -8.78}, "agreement_between_methods": "The three methods agree on the sign. They span 0.68 eV, or 7% of their mean size.", "parts_in_r²SCAN_eV": {"initial_state": -8.11, "screening": -1.25}, "alignment_and_images_included_in_r²SCAN_eV": -0.76, "reference_sites_in_r²SCAN": [{"neighbours": "4 O at 1.39 to 1.43 Å and 4 Hf at 2.61 to 2.81 Å", "Bader_charge_e": 2.1}]}, {"line": "C 1s", "atom": "C2", "which": "the defect's own C", "neighbours_in_r²SCAN": "1 C at 1.39 Å and 3 Hf at 2.16 to 2.39 Å", "Bader_charge_in_r²SCAN_e": -0.92, "against": "the line of C_i(+4) in the same crystal", "shift_eV": {"r²SCAN": -9.08, "HSE06": -9.13, "PBEsol": -8.57}, "agreement_between_methods": "The three methods agree on the sign. They span 0.56 eV, or 6% of their mean size.", "parts_in_r²SCAN_eV": {"initial_state": -7.77, "screening": -1.31}, "alignment_and_images_included_in_r²SCAN_eV": -0.76, "reference_sites_in_r²SCAN": [{"neighbours": "4 O at 1.39 to 1.43 Å and 4 Hf at 2.61 to 2.81 Å", "Bader_charge_e": 2.1}]}, {"line": "Hf 4f", "atom": "Hf3", "which": "the Hf whose bonds the defect changes most, or one of several such, which is on or near a site of its own, 2.1 Å from the nearest part of the defect", "neighbours_in_r²SCAN": "5 O at 2.02 to 2.42 Å and 2 C at 2.14 to 2.18 Å", "Bader_charge_in_r²SCAN_e": 2.42, "against": "the line of Hf in the perfect crystal", "shift_eV": {"r²SCAN": -1.34, "HSE06": -1.39, "PBEsol": -1.2}, "agreement_between_methods": "The three methods agree on the sign. They span 0.19 eV, or 15% of their mean size.", "parts_in_r²SCAN_eV": {"initial_state": -1.02, "screening": -0.32}, "alignment_and_images_included_in_r²SCAN_eV": 0.01, "reference_sites_in_r²SCAN": [{"neighbours": "7 O at 2.04 to 2.25 Å", "Bader_charge_e": 2.65}]}], "structure_in_r²SCAN": {"shape": "One C lies 0.68 Å from a 4-fold site of O, with 1 C at 1.39 Å, 4 Hf at 2.14 to 2.49 Å and 3 O at 2.66 to 2.77 Å. One C lies 0.49 Å from a 3-fold site of O, with 1 C at 1.39 Å, 3 Hf at 2.16 to 2.39 Å and 2 O at 2.76 to 2.80 Å. Those two atoms are 1.39 Å apart. The site of O that holds C is of kind 1 of 2, which has 4 Hf at 2.14 to 2.25 Å in the perfect crystal. The site of O that holds C is of kind 2 of 2, which has 3 Hf at 2.04 to 2.14 Å in the perfect crystal.", "largest_force_eV_per_Å": 0.03, "triplet_above_the_closed_shell_at_this_structure_and_k_point_eV": 1.06, "nearest_and_most_shifted_atoms": {"columns": "atom, x, y and z (Å from the defect's middle), Bader charge (e), and initial-state shift (eV; C 1s, Hf 4f and O 1s) from its own site in the perfect crystal, or for one of the defect's own atoms from its reference", "rows": ["C1 0.596 0.203 0.293 -1.16 -8.11", "C2 -0.596 -0.203 -0.293 -0.92 -7.77", "Hf3 -0.443 -0.979 1.743 +2.42 -1.02", "Hf4 0.186 1.500 -1.376 +2.44 -0.98", "Hf5 -2.705 -1.277 -0.649 +2.60 +0.22", "Hf6 2.260 -1.301 -0.723 +2.61 +0.18", "Hf7 1.813 1.710 1.860 +2.62 +0.36", "O8 0.780 2.856 0.214 -1.35 -0.04", "O9 0.766 -2.527 0.329 -1.34 -0.24", "O10 1.741 0.204 -2.227 -1.36 -0.15", "O11 -2.138 -1.973 1.234 -1.29 +0.08", "O12 -1.587 0.594 2.292 -1.29 -0.06", "O13 0.799 0.176 3.180 -1.36 +0.03", "O14 -1.566 -2.756 -1.401 -1.29 +0.12", "O15 -1.637 2.393 -1.457 -1.30 +0.06", "O16 -0.607 0.729 -3.195 -1.30 -0.04", "O17 1.291 2.945 -2.440 -1.35 +0.17"]}, "references": {"C_i(+4)": "One C lies between the sites, with 4 O at 1.39 to 1.43 Å and 4 Hf at 2.61 to 2.81 Å. Of the host's other atoms, these have drawn apart: Hf–O from 2.14 to 2.90 Å, O–Hf from 2.16 to 2.97 Å and Hf–O from 2.14 to 2.81 Å."}, "primitive_cell_Å": ["5.1136 0.0000 -0.0068", "0.0000 5.1816 0.0000", "-0.8647 0.0000 5.2237"], "supercell_matrix": [[-1, 2, -1], [1, 2, 1], [2, -1, -1]], "nearest_image_Å": 12.4}, "run_times": ["r²SCAN relaxation in VASP, with core levels and a triplet's single point, 2 runs (144 to 145 atoms): 564 to 979 s each on 16 vCPUs (AMD EPYC).", "r²SCAN relaxation of the perfect cell in VASP, with core levels and Bader charges (144 atoms): 341 s on 16 vCPUs (AMD EPYC).", "r²SCAN single point in VASP, and its Bader charges in critic2, 3 runs (144 to 145 atoms): 246 to 284 s each on 16 vCPUs (AMD EPYC).", "r²SCAN single points without a core hole and with each, in VASP, from a semilocal warm-up, 4 runs (144 to 145 atoms): 415 to 891 s each on 16 vCPUs (AMD EPYC, Intel Xeon).", "HSE06 single point without a core hole, in VASP, from a semilocal warm-up, 3 runs (144 to 145 atoms): 1,096 to 2,085 s each on 16 vCPUs (AMD EPYC, Intel Xeon).", "HSE06 single point with a core hole, in VASP, from a semilocal warm-up, 7 runs (144 to 145 atoms): 1,254 to 2,137 s each on 16 vCPUs (AMD EPYC, Intel Xeon).", "PBEsol single points without a core hole and with each, in VASP, from a semilocal warm-up, 4 runs (144 to 145 atoms): 272 to 549 s each on 16 vCPUs (AMD EPYC, Intel Xeon).", "PBEsol single point without a core hole, in VASP, from a semilocal warm-up (144 atoms): 222 s on 16 vCPUs (AMD EPYC)."]}